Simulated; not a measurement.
{"formula": "RhIrPt2", "space_group": "R3m", "property": "electric field gradients and quadrupole couplings", "method": {"name": "r²SCAN", "program": "dft", "known_error": "These runs use's own PAW data, which differ from the ground state's."}, "notes": ["The gradients are for atoms at rest. Vzz is the tensor's principal value of largest size. A coupling is the size of eQVzz/h, for the isotope's tabulated quadrupole moment Q (Stone, IAEA, INDC(NDS)-0833, 2021). A site's number counts its element's sites in the structure's order.", "Spin–orbit coupling is left out, which can move the gradients at and beside Ir and Pt. In our tests it moved some heavy elements' by next to nothing, and Bi's in Bi₂Se₃ by over half."], "caution": "Some of these results are doubtful; see the notes after them.", "structure": {"cell": {"a": 2.744, "c": 26.952}, "sites": [["Rh", "3a", 0, 0, 0], ["Ir", "3a", 0, 0, 0.255], ["Pt", "3a", 0, 0, 0.5044], ["Pt", "3a", 0, 0, 0.7504]], "relaxed_in": "r²SCAN", "starting_structure": "a calculated one from the Alexandria database"}, "values": {"sites": {"Rh": {"Vzz_1e21_V_per_m2": 2.0, "asymmetry": 0.0}, "Ir": {"Vzz_1e21_V_per_m2": 4.35, "asymmetry": 0.0, "Vzz_axis": "along c", "isotope": "191Ir", "quadrupole_coupling_size_MHz": 85.9, "highest_NQR_line_MHz": 43.0}, "Pt1": {"Vzz_1e21_V_per_m2": 2.32, "asymmetry": 0.0}, "Pt2": {"Vzz_1e21_V_per_m2": 1.32, "asymmetry": 0.0}}}, "ground_state": {"method": "r²SCAN", "program": "dft", "energy_above_hull_meV_per_atom": 27, "magnetic_order": "none"}, "notes_on_the_results": {"notes": ["By Löwdin's projections in the DFT code, Ir's d orbitals hold 7.83 electrons, and dxy + dx²−y² − (dxz + dyz)/2 − dz² is +0.04, with z along the axis of Vzz. These counts move charge from anions to cations, so they compare only between sites with like neighbours, and to about 0.03 electron. A positive imbalance makes Vzz more positive, but uneven p orbitals, which aren't counted, often outweigh it.", "The gradient at Pt1 and Pt2 is what is left of large parts that cancel.", "The gradient at Ir is less sure than the known error says.", "At Rh, Pt1 and Pt2, a coarser mesh of k-points may change the gradient by up to a quarter, or by 0.04 × 10²¹ V/m² where it is small.", "We haven't compared a gradient at Pt1 and Pt2 with measurement, so the known error doesn't cover it."]}, "run_times": {"this_property": ["r²SCAN single point with electric field gradients (4 atoms, 21,296 k-points): 2.1 min on 4 vCPUs (Intel Xeon).", "r²SCAN single point with electric field gradients on a coarser k-mesh as a check (4 atoms, 6,912 k-points): 41 s on 4 vCPUs (Intel Xeon).", "r²SCAN single point (4 atoms, 3,456 k-points): 27 s on 4 vCPUs (AMD EPYC).", "Together these used 13 vCPU-minutes."]}}